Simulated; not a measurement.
{"formula": "Bi2O2(TeO3)", "space_group": "Aem2", "property": "point defect", "of": {"defect": "Cl on O's site", "site": ["O", "4c", 0.2095, 0.25, 0.3492]}, "method": {"name": "r²SCAN+rVV10 supercell at one k-point, searched from several starting structures in PBEsol, corrected for its size, and set against HSE06's band edges", "program": "VASP 6.6.1, with our DFT code for the band edges and the permittivity, and pydefect 0.10.1 for the correction", "known_error": "Twenty donors' levels were 0.15 eV from measured ones on average, but the seven deeper than 0.1 eV were 0.4 off and the worst 1.4; formation energies were 0.5 eV off for Schottky and Frenkel pairs, nearly all in halides, and a like calculation of neutral oxygen vacancies was 0.8 eV off."}, "notes": ["Only the nearest neighbours are listed, so longer bonds may be left out. In such a compound of Bi, HSE06's gap may be too wide as well as too narrow, and the levels' depths err with it. The edges' error also passes into the formation energies of charged states, and of those with a shallow or localised carrier.", "The remaining notes are on the crystal's structure and ground state.", "Without spin–orbit coupling, a wide gap in r²SCAN+rVV10 of an oxide of Bi is typically within about 10% of the measured edge of absorption."], "values": {"host_band_gap_eV": 3.14, "stable_charges": [1, -1], "transition_levels": [{"charges": "+1/-1", "above_valence_band_eV": 2.75, "below_conduction_band_eV": 0.39}], "formation_energy_with_fermi_level_at_valence_band_top_eV": {"+1": -1.03, "-1": 4.46}, "formation_energy_with_fermi_level_in_mid_gap_eV": 0.54, "growth_for_these_energies": {"favours_the_defect": "most", "chemical_potentials_from_elements_at_0_K_eV": {"Cl": -1.88, "O": -1.78}, "in_equilibrium_with": ["elemental Te", "solid Bi₂O(TeO₃)₂ from the Materials Project", "solid BiOCl from the Materials Project"]}}, "structure": {"cell": {"a": 11.542, "b": 16.442, "c": 5.497}, "sites": [["Bi", "4c", 0.1208, 0.25, 0], ["Bi", "4c", 0.3763, 0.25, 0.4822], ["Bi", "8d", 0.1088, 0.085, 0.4682], ["Te", "8d", 0.3685, 0.0797, 0.9602], ["O", "4a", 0, 0, 0.2671], ["O", "4c", 0.2095, 0.25, 0.3492], ["O", "8d", 0.0186, 0.1606, 0.1884], ["O", "8d", 0.2349, 0.0454, 0.1216], ["O", "8d", 0.2965, 0.1593, 0.7682], ["O", "8d", 0.4336, 0.1449, 0.2061]], "relaxed_in": "r²SCAN+rVV10", "starting_structure": "a measured one from the Crystallography Open Database"}, "ground_state": {"method": "r²SCAN+rVV10", "program": "our DFT code", "energy_above_hull_meV_per_atom": 0, "magnetic_order": "none"}, "notes_on_the_results": {"notes": ["Charges from +1 to −1 were calculated, in a supercell of 96 atoms whose images lie 11.5 Å apart. There, at one mean-value k-point, away from Γ, VASP relaxed eleven defect structures with PBEsol, and then, with r²SCAN+rVV10, the best at each charge that the defect held. A relaxation stops, often at its first step in the second functional, once it is predicted to gain under 4 meV more in the first or 8 meV in the second, and that gain is counted. One that runs out of steps may have up to 50 meV left. The size correction (after Kumagai and Oba) uses a static permittivity of 17 to 51 by axis. Of three sites it is on the one that is lowest at a charge of +1, by 0.56 and 0.77 eV in PBEsol. Its other charges were started only there, and on another site its levels may differ. Of the six sites that O has, only three were calculated.", "Aligned by the mean electrostatic potential, HSE06's valence-band top lies 0.45 eV below r²SCAN+rVV10's, and its conduction-band bottom 0.23 eV above r²SCAN+rVV10's, whose gap is 2.47 eV with the supercell's settings. These values leave out spin–orbit coupling, which narrows the ground state's gap by 0.07 eV. Unless it is said below, a deep level stays put while those edges move, so its depth changes by that edge's shift.", "The level (+1/−1) takes more than one electron at once (negative U), and there the charge 0 lies 0.38 eV higher by a hydrogen-like estimate.", "At a charge of +1, it has 4 Bi at 2.56 to 3.04 Å and 4 O at 2.88 Å, where O had 4 Bi at 2.06 to 3.02 Å and 4 O at 2.79 to 2.92 Å. At a charge of −1, it has 4 Bi at 2.64 to 3.05 Å and 4 O at 2.85 to 2.94 Å, where O had 4 Bi at 2.06 to 3.02 Å and 4 O at 2.79 to 2.92 Å, and one O atom has moved 1.0 Å off its site.", "At a charge of −1 the extra electrons spread widely from each of the search's usual starting structures that settled in PBEsol, whose conduction band lies too low. So four distorted starting structures were relaxed again at a k-point where that band lies 0.34 eV higher. The lowest structure that kept those electrons localised was relaxed in r²SCAN+rVV10 at the usual k-point, and kept them there too.", "Cl₂ and O₂ are taken as no richer than at 1000 K and 1 bar, and all else is at 0 K. With the Fermi level less than 1.03 eV above the valence-band top its energy is below zero, so it would form until it had pushed the Fermi level back."]}, "run_times": {"this_property": ["Our DFT code, r²SCAN single point (32 atoms, 24 k-points): 40 s on 4 vCPUs (Intel Xeon 6975P-C).", "Our DFT code, r²SCAN single point (32 atoms, 96 k-points): 19 s on 16 vCPUs (AMD EPYC).", "Our DFT code, r²SCAN single point with band energies, 3 runs (32 atoms): from 35 s (48 k-points, bands at 4 k-points) to 1.9 min (24 k-points, bands at 28 k-points) on 4 vCPUs, summing to 3.4 min.", "Our DFT code, HSE06 single point with band energies (32 atoms, 24 k-points, bands at 1 k-point): 2.4 min on 32 vCPUs (AMD EPYC).", "Our DFT code, r²SCAN DFPT Γ-point phonons, permittivity and Born charges with their ground state (32 atoms, 45 k-points, further k-points of its own for the field's response): 11 s on one H100 GPU.", "Our DFT code, r²SCAN DFPT Γ-point phonons with their ground state (32 atoms, 120 k-points): 6.2 min on 16 vCPUs (AMD EPYC).", "pydefect, finite-size charge corrections, 12 runs: 2 to 3 s each on 4 vCPUs, summing to 30 s.", "Its runs, timed or not, include those on the perfect crystal, and any on an element, but not those behind its hull of competing phases."]}}